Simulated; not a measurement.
{"series": "Sr on In's site in different crystals", "what_changes": "the host, in order of its band gap", "about": "These values are gathered from the members' own records, and the series may have further members that aren't given here. A pair of members is compared in the methods that have both. The methods disagree on it if two put it in opposite orders, each by more than any stated margin, and it's otherwise too close to tell if one is within that margin. Signs are counted likewise. A percentage is null where the mean size is within the margin. Agreement between methods doesn't show that they're right.", "quantities": [{"quantity": "the donor level, at which it stops being positive, in eV below the conduction-band bottom", "methods_and_checks": ["Each member is one guest atom in a supercell at one k-point, corrected for the cell's size, and usually by a larger cell in r²SCAN, which in narrow gaps has four. With VASP its structures were searched for in PBEsol and relaxed in r²SCAN, with rVV10 where that is named. The hybrids HSE06 and DD-RSH-CAM, in our DFT code, start mainly from those and from each other's, and r²SCAN's levels are set against HSE06's band edges, so the three aren't independent. Spin–orbit coupling is left out. Where an element has several sites, members may be on different ones. A value that isn't settled is left out, and the members' own records have further doubts. On 104 measured levels r²SCAN was 14% of the gap off on average, which passed our mark. It missed on 3d metals on a site and in Ge. On 105 measured levels HSE06 was 13% of the gap off on average, which passed our mark. It missed on 3d metals on a site, on interstitials and in Ge. On 98 measured levels DD-RSH-CAM was 16% of the gap off on average, which passed our mark. It missed on 3d metals on a site, on interstitials, in Ge, on single acceptors, on interstitial hydrogen and on 3d metals. The tests of the method as it's run here weren't blind: the calculation, and our rules for which values count, were refined after results on those cases had been seen, though nothing was fitted to them. In earlier blind tests against measurement, all three passed our mark on hydrogen and missed it on single donors, and r²SCAN passed it on 3d metals and missed it on single acceptors. A level in the gap is never negative, so the tally of signs says nothing here."], "members": [{"member": "InN (P6_3mc)", "note": "None was found in r²SCAN and HSE06. In DD-RSH-CAM a state came from a start with a further trapped hole, which r²SCAN wasn't given.", "DD-RSH-CAM": 0.38}, {"member": "InSb (F-43m)", "note": "It is (+1/−1) in r²SCAN+rVV10. None was found in HSE06 and DD-RSH-CAM.", "r²SCAN+rVV10": 0.29}, {"member": "InAs (F-43m)", "note": "None was found in r²SCAN+rVV10 and HSE06.", "DD-RSH-CAM": 0.49}, {"member": "In3AlAs4 (P-43m)", "note": "None is counted, though there may be one, in r²SCAN+rVV10.", "HSE06": 0.86, "DD-RSH-CAM": 0.95}, {"member": "InP (F-43m)", "note": "It isn't settled in r²SCAN+rVV10.", "HSE06": 1.21, "DD-RSH-CAM": 1.15}, {"member": "In2O3 (Ia-3)", "note": "It is (+1/−1) in HSE06 and DD-RSH-CAM. It isn't settled in r²SCAN.", "HSE06": 1.7, "DD-RSH-CAM": 1.91}, {"member": "ZnInGaO4 (R3m)", "note": "It is (+1/−1) in HSE06 and DD-RSH-CAM. It isn't settled in r²SCAN.", "HSE06": 2.46, "DD-RSH-CAM": 2.77}, {"member": "InAl3As4 (P-43m)", "note": "None is counted, though there may be one, in r²SCAN.", "HSE06": 2.03, "DD-RSH-CAM": 2.08}, {"member": "InAlP2 (P-4m2)", "note": "It is (+2/0) in HSE06 and DD-RSH-CAM. None is counted, though there may be one, in r²SCAN.", "HSE06": 2.03, "DD-RSH-CAM": 2.05}, {"member": "InAl3P4 (P-43m)", "note": "It is (+2/0) in HSE06 and DD-RSH-CAM. It isn't settled in r²SCAN.", "HSE06": 2.12, "DD-RSH-CAM": 2.16}, {"member": "InAl7N8 (Cm)", "note": "It isn't settled in r²SCAN.", "HSE06": 3.8, "DD-RSH-CAM": 3.86}], "agreement": {"margin": 0.05, "all methods": {"on_each_member's_sign": {"agree": 8, "disagree": 0}, "on_each_pair's_order": {"agree": 27, "disagree": 0, "too_close_to_tell": 1}}, "HSE06 against DD-RSH-CAM": {"on_each_member's_sign": {"agree": 8, "disagree": 0}, "on_each_pair's_order": {"agree": 27, "disagree": 0, "too_close_to_tell": 1}, "mean_difference": -0.09, "mean_absolute_difference_as_percent_of_the_mean_size": 5.0, "mean_absolute_difference_in_changes_between_members_as_percent_of_their_mean_size": 12.6}}}, {"quantity": "the acceptor level, at which it turns negative, in eV above the valence-band top", "methods_and_checks": ["Each member is one guest atom in a supercell at one k-point, corrected for the cell's size, and usually by a larger cell in r²SCAN, which in narrow gaps has four. With VASP its structures were searched for in PBEsol and relaxed in r²SCAN, with rVV10 where that is named. The hybrids HSE06 and DD-RSH-CAM, in our DFT code, start mainly from those and from each other's, and r²SCAN's levels are set against HSE06's band edges, so the three aren't independent. Spin–orbit coupling is left out. Where an element has several sites, members may be on different ones. A value that isn't settled is left out, and the members' own records have further doubts. On 104 measured levels r²SCAN was 14% of the gap off on average, which passed our mark. It missed on 3d metals on a site and in Ge. On 105 measured levels HSE06 was 13% of the gap off on average, which passed our mark. It missed on 3d metals on a site, on interstitials and in Ge. On 98 measured levels DD-RSH-CAM was 16% of the gap off on average, which passed our mark. It missed on 3d metals on a site, on interstitials, in Ge, on single acceptors, on interstitial hydrogen and on 3d metals. The tests of the method as it's run here weren't blind: the calculation, and our rules for which values count, were refined after results on those cases had been seen, though nothing was fitted to them. In earlier blind tests against measurement, all three passed our mark on hydrogen and missed it on single donors, and r²SCAN passed it on 3d metals and missed it on single acceptors. A level in the gap is never negative, so the tally of signs says nothing here."], "members": [{"member": "InN (P6_3mc)", "note": "In DD-RSH-CAM a state came from a start with a further trapped hole, which r²SCAN wasn't given.", "r²SCAN": 0.56, "HSE06": 0.35, "DD-RSH-CAM": 0.63}, {"member": "InSb (F-43m)", "note": "It is (+1/−1) in r²SCAN+rVV10. A spread carrier makes it less sure in DD-RSH-CAM.", "r²SCAN+rVV10": 0.07, "HSE06": 0.16, "DD-RSH-CAM": 0.14}, {"member": "InAs (F-43m)", "r²SCAN+rVV10": 0.29, "HSE06": 0.24, "DD-RSH-CAM": 0.29}, {"member": "In3AlAs4 (P-43m)", "note": "It rests on a trapped carrier's orbital in r²SCAN+rVV10.", "r²SCAN+rVV10": 0.39, "HSE06": 0.26, "DD-RSH-CAM": 0.34}, {"member": "InP (F-43m)", "note": "It rests on a trapped carrier's orbital in r²SCAN+rVV10.", "r²SCAN+rVV10": 0.47, "HSE06": 0.22, "DD-RSH-CAM": 0.36}, {"member": "In2O3 (Ia-3)", "note": "It is (+1/−1) in HSE06 and DD-RSH-CAM. It rests on a trapped carrier's orbital in r²SCAN.", "r²SCAN": 0.92, "HSE06": 0.9, "DD-RSH-CAM": 1.77}, {"member": "ZnInGaO4 (R3m)", "note": "It is (+1/−1) in HSE06 and DD-RSH-CAM. It rests on a trapped carrier's orbital in r²SCAN.", "r²SCAN": 0.69, "HSE06": 0.6, "DD-RSH-CAM": 1.72}, {"member": "InAl3As4 (P-43m)", "note": "It rests on a trapped carrier's orbital in r²SCAN.", "r²SCAN": 0.63, "HSE06": 0.49, "DD-RSH-CAM": 0.59}, {"member": "InAlP2 (P-4m2)", "note": "It rests on a trapped carrier's orbital in r²SCAN.", "r²SCAN": 0.56, "HSE06": 0.39, "DD-RSH-CAM": 0.5}, {"member": "InAl3P4 (P-43m)", "note": "It rests on a trapped carrier's orbital in r²SCAN.", "r²SCAN": 0.8, "HSE06": 0.64, "DD-RSH-CAM": 0.76}, {"member": "InAl7N8 (Cm)", "note": "It rests on a trapped carrier's orbital in r²SCAN.", "r²SCAN": 1.81, "HSE06": 1.48, "DD-RSH-CAM": 2.11}], "agreement": {"margin": 0.05, "all methods": {"on_each_member's_sign": {"agree": 11, "disagree": 0}, "on_each_pair's_order": {"agree": 48, "disagree": 1, "too_close_to_tell": 6}}, "DD-RSH-CAM against HSE06": {"on_each_member's_sign": {"agree": 11, "disagree": 0}, "on_each_pair's_order": {"agree": 48, "disagree": 0, "too_close_to_tell": 7}, "mean_difference": 0.316, "mean_absolute_difference_as_percent_of_the_mean_size": 61.4, "mean_absolute_difference_in_changes_between_members_as_percent_of_their_mean_size": 97.2}, "r²SCAN against HSE06": {"on_each_member's_sign": {"agree": 7, "disagree": 0}, "on_each_pair's_order": {"agree": 19, "disagree": 0, "too_close_to_tell": 2}, "mean_difference": 0.16, "mean_absolute_difference_as_percent_of_the_mean_size": 23.1, "mean_absolute_difference_in_changes_between_members_as_percent_of_their_mean_size": 26.3}, "r²SCAN+rVV10 against HSE06": {"on_each_member's_sign": {"agree": 4, "disagree": 0}, "on_each_pair's_order": {"agree": 3, "disagree": 0, "too_close_to_tell": 3}, "mean_difference": 0.085, "mean_absolute_difference_as_percent_of_the_mean_size": 59.1, "mean_absolute_difference_in_changes_between_members_as_percent_of_their_mean_size": 343.7}}}, {"quantity": "formation energy from the elements at 0 K, with the Fermi level in mid-gap, in eV", "methods_and_checks": ["The guest comes from its element at 0 K, and any atom that it replaces returns to its own, so no compound limits their chemical potentials. The Fermi level is in the middle of HSE06's gap, and each method has its own lowest charge there. The elements have r²SCAN's structures and magnetic orders in each method, but for weak moments and moves worth under 0.05 eV, and any change that r²SCAN found in a larger supercell is added in each. Unless it's noted otherwise, the r²SCAN and rev-vdW-DF2 values are VASP's, shifted by our DFT code's difference from it on single points in r²SCAN. The HSE06 value comes from the same code and supercells as its levels, with no dispersion forces. The rev-vdW-DF2 value comes from single points in VASP on r²SCAN's structures and spins, at each charge within 0.5 eV of the lowest in r²SCAN. HSE06's and rev-vdW-DF2's formation energies haven't been checked against measurements."], "members": [{"member": "InN (P6_3mc)", "note": "In DD-RSH-CAM a state came from a start with a further trapped hole, which r²SCAN wasn't given.", "r²SCAN": 0.76, "HSE06": 0.91, "rev-vdW-DF2": 0.48}, {"member": "InSb (F-43m)", "r²SCAN+rVV10": 0.14, "HSE06": 0.41, "rev-vdW-DF2": -0.2}, {"member": "InAs (F-43m)", "r²SCAN+rVV10": 0.34, "HSE06": 0.65, "rev-vdW-DF2": 0.08}, {"member": "In3AlAs4 (P-43m)", "note": "The charge in mid-gap is −1 in r²SCAN+rVV10, −1 in HSE06, 0 in rev-vdW-DF2.", "r²SCAN+rVV10": 0.27, "HSE06": 0.46, "rev-vdW-DF2": 0.34}, {"member": "InP (F-43m)", "r²SCAN+rVV10": 0.33, "HSE06": 0.41, "rev-vdW-DF2": 0.18}, {"member": "In2O3 (Ia-3)", "r²SCAN": 0.0, "HSE06": -0.2, "rev-vdW-DF2": -0.22}, {"member": "ZnInGaO4 (R3m)", "r²SCAN": -0.44, "HSE06": -0.52, "rev-vdW-DF2": -0.64}, {"member": "InAl3As4 (P-43m)", "r²SCAN": 0.51, "HSE06": 0.58, "rev-vdW-DF2": 0.47}, {"member": "InAlP2 (P-4m2)", "r²SCAN": 0.4, "HSE06": 0.41, "rev-vdW-DF2": 0.23}, {"member": "InAl3P4 (P-43m)", "r²SCAN": 0.93, "HSE06": 0.93, "rev-vdW-DF2": 0.74}, {"member": "InAl7N8 (Cm)", "r²SCAN": 2.02, "HSE06": 1.93, "rev-vdW-DF2": 1.66}], "agreement": {"margin": 0.1, "all methods": {"on_each_member's_sign": {"agree": 8, "disagree": 1, "too_close_to_tell": 2}, "on_each_pair's_order": {"agree": 42, "disagree": 2, "too_close_to_tell": 11}}, "rev-vdW-DF2 against HSE06": {"on_each_member's_sign": {"agree": 9, "disagree": 1, "too_close_to_tell": 1}, "on_each_pair's_order": {"agree": 42, "disagree": 2, "too_close_to_tell": 11}, "mean_difference": -0.259, "mean_absolute_difference_as_percent_of_the_mean_size": 38.5, "mean_absolute_difference_in_changes_between_members_as_percent_of_their_mean_size": 32.1}, "r²SCAN against HSE06": {"on_each_member's_sign": {"agree": 6, "disagree": 0, "too_close_to_tell": 1}, "on_each_pair's_order": {"agree": 20, "disagree": 0, "too_close_to_tell": 1}, "mean_difference": 0.02, "mean_absolute_difference_as_percent_of_the_mean_size": 10.9, "mean_absolute_difference_in_changes_between_members_as_percent_of_their_mean_size": 14.4}, "r²SCAN+rVV10 against HSE06": {"on_each_member's_sign": {"agree": 4, "disagree": 0}, "on_each_pair's_order": {"agree": 1, "disagree": 0, "too_close_to_tell": 5}, "mean_difference": -0.212, "mean_absolute_difference_as_percent_of_the_mean_size": 44.0, "mean_absolute_difference_in_changes_between_members_as_percent_of_their_mean_size": 100.0}}}]}